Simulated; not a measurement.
{"series": "WCl* → W* + Cl*, on the clean faces of conductors", "what_changes": "the face", "about": "These values are gathered from the members' own records, and the series may have further members that aren't given here. A pair of members is compared in the methods that have both. The methods disagree on it if two put it in opposite orders, each by more than any stated margin, and it's otherwise too close to tell if one is within that margin. Signs are counted likewise. A percentage is null where the mean size is within the margin. Agreement between methods doesn't show that they're right.", "quantities": [{"quantity": "the reaction's energy, in eV", "methods_and_checks": ["Plane-wave PAW DFT. rev-vdW-DF2 made the structures and vibrations, from starts that learned potentials proposed, and r²SCAN+rVV10, optB88-vdW and RPBE are single points on those structures. optB88-vdW is close kin to rev-vdW-DF2, so their agreement shows little, and RPBE has no dispersion, so it binds large fragments too weakly. A star marks what is adsorbed. Each fragment is alone in its cell on a clean face, where a film that grows is crowded and rough. Energies are electronic, with no zero-point energy unless they say so. Against 9 binding energies of H, O and small molecules on Ru, Rh and Ir, derived from measurements, the mean absolute error was 0.33 eV (29% of the mean size) in rev-vdW-DF2, 0.49 (43%) in r²SCAN+rVV10, 0.33 (29%) in optB88-vdW and 0.29 (25%) in RPBE. In rev-vdW-DF2, all of them were too strong. RPBE's error is mostly that of NH₃ and two alkanes, which it binds too weakly or not at all. In rev-vdW-DF2, 7 differences between them of over 0.2 eV (0.61 on average) were 25% off, and 100% had the right sign. So rev-vdW-DF2 missed our pass mark (0.2 eV and 25%, with differences under 50% off and 85% right in sign). Trends between faces are barely tested. No measured case had a halogen, a precursor or a large ligand, or was on Mo or a compound. In all 26 whole reactions that were checked against tabulated enthalpies (of metal halides, carbonyls and RuO₄), all four methods put the way from the gaseous precursor to the film too far uphill, by a mean 1.6 to 1.9 eV a molecule (47% to 57% of the mean size). Their spread doesn't show this error, and how it's shared among the steps is unknown."], "members": [{"member": "W(110)", "rev-vdW-DF2": -0.03, "r²SCAN+rVV10": -0.03, "optB88-vdW": 0.03, "RPBE": 0.32}, {"member": "tetragonal WSi₂(112)", "rev-vdW-DF2": 0.96, "r²SCAN+rVV10": 1.02, "optB88-vdW": 0.95, "RPBE": 0.99}], "agreement": {"margin": 0.05, "all methods but RPBE": {"on_each_member's_sign": {"agree": 1, "disagree": 0, "too_close_to_tell": 1}, "on_each_pair's_order": {"agree": 1, "disagree": 0}}, "all methods": {"on_each_member's_sign": {"agree": 1, "disagree": 0, "too_close_to_tell": 1}, "on_each_pair's_order": {"agree": 1, "disagree": 0}}, "r²SCAN+rVV10 against rev-vdW-DF2": {"on_each_member's_sign": {"agree": 1, "disagree": 0, "too_close_to_tell": 1}, "on_each_pair's_order": {"agree": 1, "disagree": 0}, "mean_difference": 0.03, "mean_absolute_difference_as_percent_of_the_mean_size": 6.1, "mean_absolute_difference_in_changes_between_members_as_percent_of_their_mean_size": 6.1}, "optB88-vdW against rev-vdW-DF2": {"on_each_member's_sign": {"agree": 1, "disagree": 0, "too_close_to_tell": 1}, "on_each_pair's_order": {"agree": 1, "disagree": 0}, "mean_difference": 0.025, "mean_absolute_difference_as_percent_of_the_mean_size": 7.1, "mean_absolute_difference_in_changes_between_members_as_percent_of_their_mean_size": 7.1}, "RPBE against rev-vdW-DF2": {"on_each_member's_sign": {"agree": 1, "disagree": 0, "too_close_to_tell": 1}, "on_each_pair's_order": {"agree": 1, "disagree": 0}, "mean_difference": 0.19, "mean_absolute_difference_as_percent_of_the_mean_size": 38.4, "mean_absolute_difference_in_changes_between_members_as_percent_of_their_mean_size": 32.3}}}, {"quantity": "the barrier, as the rise from the reactants to the highest of them, the top and the products, in eV", "methods_and_checks": ["Plane-wave PAW DFT. rev-vdW-DF2 made the structures and vibrations, from starts that learned potentials proposed, and r²SCAN+rVV10, optB88-vdW and RPBE are single points on those structures. optB88-vdW is close kin to rev-vdW-DF2, so their agreement shows little, and RPBE has no dispersion, so it binds large fragments too weakly. A star marks what is adsorbed. Each fragment is alone in its cell on a clean face, where a film that grows is crowded and rough. Energies are electronic, with no zero-point energy unless they say so. Against 15 barriers of small molecules on Ru, Rh, Ir and NiAl, derived from measurements (three are those of functionals that match molecular beams, one of them RPBE), the mean absolute error was 0.41 eV (46% of the mean size) in rev-vdW-DF2, 0.50 (55%) in r²SCAN+rVV10, 0.35 (39%) in optB88-vdW and 0.16 (18%) in RPBE. On average rev-vdW-DF2 put the 7 from the gas 0.56 eV (77%) too low, the 5 splittings on the surface 0.29 eV (31%) too low and the 3 recombinations 0.28 eV (22%) too high. In rev-vdW-DF2, 29 differences between them of over 0.2 eV (0.87 on average) were 58% off, and 86% had the right sign. So rev-vdW-DF2 missed our pass mark (0.2 eV and 25%, with differences under 50% off and 85% right in sign). RPBE met it. Trends between faces are barely tested. No measured case had a halogen, a precursor or a large ligand, or was on Mo or a silicide. In all 26 whole reactions that were checked against tabulated enthalpies (of metal halides, carbonyls and RuO₄), all four methods put the way from the gaseous precursor to the film too far uphill, by a mean 1.6 to 1.9 eV a molecule (47% to 57% of the mean size). Their spread doesn't show this error, and how it's shared among the steps is unknown."], "members": [{"member": "W(110)", "rev-vdW-DF2": 0.47, "r²SCAN+rVV10": 0.55, "optB88-vdW": 0.49, "RPBE": 0.77}, {"member": "tetragonal WSi₂(112)", "rev-vdW-DF2": 1.38, "r²SCAN+rVV10": 1.53, "optB88-vdW": 1.37, "RPBE": 1.49}], "agreement": {"margin": 0.05, "all methods but RPBE": {"on_each_member's_sign": {"agree": 2, "disagree": 0}, "on_each_pair's_order": {"agree": 1, "disagree": 0}}, "all methods": {"on_each_member's_sign": {"agree": 2, "disagree": 0}, "on_each_pair's_order": {"agree": 1, "disagree": 0}}, "r²SCAN+rVV10 against rev-vdW-DF2": {"on_each_member's_sign": {"agree": 2, "disagree": 0}, "on_each_pair's_order": {"agree": 1, "disagree": 0}, "mean_difference": 0.115, "mean_absolute_difference_as_percent_of_the_mean_size": 12.4, "mean_absolute_difference_in_changes_between_members_as_percent_of_their_mean_size": 7.7}, "optB88-vdW against rev-vdW-DF2": {"on_each_member's_sign": {"agree": 2, "disagree": 0}, "on_each_pair's_order": {"agree": 1, "disagree": 0}, "mean_difference": 0.005, "mean_absolute_difference_as_percent_of_the_mean_size": 1.6, "mean_absolute_difference_in_changes_between_members_as_percent_of_their_mean_size": 3.3}, "RPBE against rev-vdW-DF2": {"on_each_member's_sign": {"agree": 2, "disagree": 0}, "on_each_pair's_order": {"agree": 1, "disagree": 0}, "mean_difference": 0.205, "mean_absolute_difference_as_percent_of_the_mean_size": 22.2, "mean_absolute_difference_in_changes_between_members_as_percent_of_their_mean_size": 20.9}}}]}